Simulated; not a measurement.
{"formula": "K3TlY2O6", "space_group": "C2/m", "property": "effective masses", "method": {"name": "r²SCAN without spin–orbit coupling or phonons, as the bare bands' conductivity masses, averaged over each edge's carriers at 300 K", "program": "The DFT code and BoltzTraP2 26.3.1", "known_error": "We have no test on bands as narrow as its holes', whose masses depend strongly on the functional, and whose real carriers often hop as small polarons, while in our tests the electrons' masses of 12 semiconductors were 8% off HSE06's."}, "notes": ["A carrier's mass is the harmonic mean over directions.", "The distance to the next band is the least at one k-point, among the states within 0.1 eV of the edge.", "Coordinates of k are in the reciprocal axes of the conventional cell.", "The remaining notes are on the crystal's structure and ground state.", "The gap in r²SCAN is typically 20 to 30% too narrow, by our tests."], "values": {"electron_mass_mₑ": 0.61, "electron_masses_by_direction_mₑ": {"at 5° from a": 0.53, "along b": 0.56, "at 5° from the normal to the ab plane": 0.81}, "electron_density_of_states_mass_mₑ": 0.59, "effective_density_of_conduction_states_at_300_K_per_cm3": 1.1e+19, "conduction_bottom_at": "Γ", "distance_to_the_next_conduction_band_eV": 3.36, "hole_mass_mₑ": 4.9, "hole_masses_by_direction_mₑ": {"at 16° from a": 3.1, "along b": 4.6, "at 16° from the normal to the ab plane": 16}, "hole_density_of_states_mass_mₑ": 14, "effective_density_of_valence_states_at_300_K_per_cm3": 1.3e+21, "valence_top_at": "near k = (0.37, 0.41, −0.17)", "distance_to_the_next_valence_band_eV": 0.0}, "structure": {"cell": {"a": 5.967, "b": 10.334, "c": 6.512, "beta": 107.73}, "sites": [["K", "2a", 0, 0, 0], ["K", "4g", 0, 0.3372, 0], ["Tl", "2d", 0, 0.5, 0.5], ["Y", "4h", 0, 0.1669, 0.5], ["O", "4i", 0.2237, 0, 0.6914], ["O", "8j", 0.2341, 0.3299, 0.6923]], "relaxed_in": "r²SCAN", "starting_structure": "a calculated one from the Alexandria database"}, "ground_state": {"method": "r²SCAN", "program": "dft", "energy_above_hull_meV_per_atom": 20, "magnetic_order": "none"}, "run_times": {"this_property": ["r²SCAN single point with band energies, 5 runs (12 atoms, 48 k-points): from 9 s (bands at 88 k-points) to 12 s (bands at 320 k-points) on 16 vCPUs (Intel Xeon), summing to 53 s.", "r²SCAN single point with band energies (12 atoms, 48 k-points, bands at 1 k-point): 15 s on 4 vCPUs (Intel Xeon).", "BoltzTraP2, band interpolation and Boltzmann transport (12 atoms, 6 bands, 629 irreducible k-points): 9 s on 4 vCPUs (AMD EPYC).", "Together these used 16 vCPU-minutes."]}}